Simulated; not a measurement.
{"material": "amorphous Hf₇₀Si₃₀ oxide", "nominal_atomic_percent": {"Hf": 23.33, "O": 66.67, "Si": 10.0}, "how_its_cells_were_made": "The learned potential PET-MAD-S 1.6 cooled 6 melts of about 100 atoms (starting temperature 4000 to 4400 K) at 88 to 98 K/ps, with its pressure corrected to DFT's, to 45% of their starting temperature, and then to 300 K in a few ps. VASP, in r²SCAN+rVV10 without spin, then relaxed each glass's atoms and volume at 0 K. Springs kept the hot anions from pairing. So fast a quench leaves more disorder than a real glass has, and the composition may really crystallise or unmix.", "cell": "Number 2 of 6. One cell's values scatter about the glass's.", "atoms_in_the_cell": {"Hf": 23, "O": 66, "Si": 10}, "structure": {"method": "A learned potential's quench, last relaxed in r²SCAN+rVV10 by our DFT code.", "cubic_cell_side_angstrom": 10.71, "positions_angstrom": {"Hf": [[5.06, 6.11, 2.72], [0.26, 8.23, 1.7], [6.63, 1.15, 3.74], [3.27, 0.69, 6.67], [4.76, 9.15, 4.71], [10.12, 1.53, 6.21], [1.76, 9.5, 9.65], [7.95, 3.64, 5.28], [1.69, 4.76, 0.95], [10.43, 4.28, 8.19], [1.85, 2.11, 9.51], [7.32, 5.12, 8.52], [5.91, 0.43, 10.7], [10.0, 7.65, 8.62], [6.84, 7.94, 10.3], [9.26, 0.12, 9.14], [4.55, 2.99, 1.38], [2.66, 4.74, 6.07], [1.26, 10.67, 4.16], [6.98, 7.06, 5.53], [4.75, 7.76, 7.78], [7.32, 8.82, 2.61], [6.44, 10.37, 7.45]], "O": [[6.05, 7.27, 1.38], [5.95, 6.58, 8.93], [6.91, 9.6, 0.76], [3.97, 0.28, 0.52], [10.56, 5.69, 0.33], [9.28, 0.35, 0.35], [1.88, 6.13, 4.93], [0.38, 1.95, 4.38], [2.74, 2.91, 0.48], [2.35, 0.75, 2.65], [2.87, 7.99, 8.79], [0.83, 3.77, 9.79], [6.06, 10.7, 5.46], [10.69, 10.25, 2.39], [9.74, 8.05, 6.67], [7.29, 5.32, 6.44], [7.45, 2.95, 3.24], [8.65, 4.68, 1.66], [1.37, 0.74, 6.2], [8.36, 1.64, 5.16], [0.15, 9.63, 8.49], [9.02, 8.02, 1.94], [7.28, 0.65, 9.09], [3.42, 2.66, 5.73], [4.63, 2.34, 3.34], [6.17, 1.52, 1.58], [6.78, 8.35, 7.06], [8.18, 0.06, 2.81], [6.02, 4.45, 1.58], [0.96, 3.83, 2.54], [5.94, 3.78, 8.11], [5.59, 9.24, 9.19], [5.65, 10.06, 3.15], [4.96, 7.23, 5.87], [0.89, 6.22, 8.32], [8.16, 8.65, 4.75], [4.29, 4.74, 4.63], [2.19, 9.19, 1.05], [8.04, 6.26, 10.33], [10.17, 10.31, 5.14], [6.99, 5.38, 3.74], [9.79, 2.1, 2.19], [6.1, 7.68, 3.82], [10.51, 1.63, 8.4], [3.64, 7.51, 3.46], [5.09, 1.25, 7.76], [3.63, 4.87, 1.93], [1.21, 8.54, 3.76], [3.39, 5.88, 7.6], [2.57, 0.32, 8.52], [5.22, 2.42, 10.16], [1.42, 0.58, 0.09], [6.05, 2.76, 5.35], [9.12, 3.3, 6.93], [1.41, 6.58, 2.26], [2.77, 5.82, 10.26], [9.17, 5.88, 8.02], [8.57, 10.43, 7.01], [3.15, 10.3, 4.86], [1.07, 3.84, 6.78], [3.32, 2.95, 8.37], [8.48, 8.77, 9.35], [4.39, 9.58, 6.88], [8.76, 4.02, 9.72], [0.36, 8.15, 10.4], [9.59, 4.05, 4.2]], "Si": [[2.05, 7.13, 3.67], [4.62, 3.16, 4.74], [9.48, 0.55, 1.93], [9.17, 9.31, 5.87], [7.36, 4.35, 2.5], [4.91, 2.66, 8.58], [9.08, 5.14, 0.2], [10.52, 3.06, 3.31], [2.54, 0.07, 1.24], [2.41, 6.37, 8.84]]}}, "density": {"method": "The volume that VASP's r²SCAN+rVV10 gave after the learned potential's quench.", "known_error": "It was 4% from the measured density (root mean square) in 45 oxide glasses and dense films.", "g_per_cm3": 7.36}, "thermal_conductivity": {"method": "Calculated by the harmonic theory of Allen and Feldman, in r²SCAN+rVV10 without spin, by our plane-wave PAW DFT code. That relaxed the cell's atoms again at its volume, to 0.003 eV/Å, and found its force constants by perturbation theory, at 500 eV and Γ. They were interpolated to 4×4×4 wavevectors, with the long-ranged forces of the Born charges. A mode's diffusivity sums its couplings to the others by the heat flux, and we gave that sum's delta function a Gaussian's standard deviation of 1.2 meV, which is four spacings of the lower half of the modes. The modes have Bose–Einstein statistics, and the structure is frozen at every temperature. Anharmonicity, the long free paths of sound waves, any electrons' heat and a film's interfaces are left out.", "known_error": "It usually reads low, and it failed its check on films. For about 55 bulk oxide glasses at room temperature, it gave a median 0.8 of the measured value, and 0.65 to 1.1 for eight in ten. About a quarter of those were measured as diffusivities, which we multiplied by our own heat capacities. For 19 oxide and nitride films the median was 0.8 too, but that range was 0.5 to 1.6, and it predicted the changes between one laboratory's films no better than assuming none. In–Zn and In–Ga–Zn oxides read 0.45 to 0.75, and no oxide of Hf or Zr could be checked. Other temperatures are nearly unchecked, and the cold values can be much lower still, as Si₃N₄'s was at 100 K.", "at_300_k_w_per_m_k": 0.69, "along_x_y_and_z_at_300_k_w_per_m_k": [0.686, 0.661, 0.723], "by_temperature_w_per_m_k": {"100 K": 0.345, "150 K": 0.472, "200 K": 0.568, "250 K": 0.638, "300 K": 0.69, "400 K": 0.758, "500 K": 0.797, "600 K": 0.821}}, "dielectric_response": {"method": "Perturbation theory in r²SCAN+rVV10 by our DFT code, on a shifted 2×2×2 mesh, with the ions' part from the harmonic modes at Γ. One soft mode can dominate that part in a cell.", "known_error": "These weren't themselves checked against measurements. In 356 oxide cells both constants were a median 2% above those of a method in VASP, whose static constant erred by about 25% against measured oxides. That one was 1.6 to 1.8 times too high for five of nine films with much La or Zr, and only 0.4 to 0.6 of the four highest measured constants, those of Nb₂O₅, SrTa₂O₆, LaLuO₃ and a bismuth borate.", "electronic_dielectric_constant": 3.72, "static_dielectric_constant": 13.9, "mean_born_charges_e": {"Hf": 4.87, "O": -2.23, "Si": 3.51}}, "run_times": ["r²SCAN+rVV10 relaxation, perturbation theory with a field and Allen–Feldman sums in our DFT code (99 atoms): 695 s on 16 vCPUs (AMD EPYC)."]}